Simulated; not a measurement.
{"formula": "SbAs", "space_group": "R-3m", "property": "one free layer's structure and bands, and the energy to peel it off the crystal", "method": {"name": "r²SCAN+rVV10, with HSE06 for the gap that is marked so", "program": "dft", "known_error": "In our tests its exfoliation energies lay within the wide scatter of measurements for three crystals and 35% under the one measurement for a fourth, the gaps of 11 monolayers were on average a fifth narrower than tunnelling spectra give on a substrate (which itself narrows them), and the ionisation energies of three dichalcogenides were within 0.15 eV of the usual values on a substrate, so that with the narrow gaps their affinities came out 0.4 to 0.6 eV too large, while wide-gap BN's ionisation energy was 1.5 eV too small. Those tests were all without HSE06."}, "notes": ["Energies are for each Å² that the layer has in the crystal.", "The layer is polar, so its ionisation energies and affinities are for its lower face and then its upper one, by the heights in its structure.", "The layer's other figures leave out spin–orbit coupling.", "The layer was relaxed with about 14 Å of vacuum between its images, keeping its symmetry, and wasn't tested for distortions or unstable vibrations. Its cell is converged to about 0.3% by its stress, with any steps made between relaxations in fixed cells.", "The space group and the ground state are the bulk crystal's, as are the sizes of the errors in the later notes, though their warnings about the method hold for the layer too."], "caution": "Some of these results are doubtful; see the notes after them.", "values": {"exfoliation_energy_meV_per_Å2": 20.1, "exfoliation_energy_meV_per_atom": 143, "exfoliation_energy_without_relaxing_the_layer_meV_per_Å2": 31.4, "layer_band_gap_eV": 1.75, "layer_gap_is_direct": false, "layer_least_direct_gap_eV": 2.3, "layer_valence_top_at": "Γ", "layer_conduction_bottom_at": "a point 0.7 of the way from Γ to M", "layer_band_gap_hse06_eV": 2.04, "layer_band_gap_with_spin_orbit_eV": 1.55, "layer_ionisation_energy_eV": [5.6, 5.23], "layer_electron_affinity_eV": [3.84, 3.47], "layer_step_in_vacuum_level_eV": 0.37, "layer_magnetic_order": "none", "layer_thickness_between_outermost_nuclei_Å": 1.49, "layer_strain_when_freed_percent": -5.9, "layer_spacing_in_the_crystal_Å": 3.67, "shortest_contact_between_layers_Å": 3.17}, "structure": {"free_layer": {"layer_group_in_its_standard_setting": "p3m1", "cell": {"a": 3.815, "b": 3.815, "gamma": 120.0}, "columns": ["element", "x", "y", "height_Å"], "atoms": [["Sb", 0.0, 0.0, 0.747], ["As", 0.3333, 0.6667, -0.747]], "relaxed_in": "r²SCAN+rVV10"}, "bulk_crystal": {"cell": {"a": 4.053, "c": 22.042}, "sites": [["Sb", "6c", 0, 0, 0.111], ["As", "6c", 0, 0, 0.3819]], "relaxed_in": "r²SCAN+rVV10", "starting_structure": "a calculated one from the Alexandria database"}}, "ground_state": {"method": "r²SCAN+rVV10", "program": "dft", "energy_above_hull_meV_per_atom": 13, "magnetic_order": "none"}, "notes_on_the_results": {"notes": ["Where the edges lie is less sure than the gap, since other valleys may come close.", "In HSE06, by the DFT code, at the same positions and without spin–orbit coupling or a dipole correction, the layer's gap is 2.04 eV, indirect by 0.54 eV. The crystal's gap in HSE06 is zero.", "In the DFT code's r²SCAN+rVV10, with no dipole correction, the layer's gap is 1.55 eV with spin–orbit coupling and 1.75 eV without.", "The shortest contact between the crystal's layers is As–As, which may be partly a chemical bond, unlike those in the van der Waals crystals of our tests.", "The remaining notes are on the crystal's structure and ground state.", "The crystal lies 13 meV per atom above another structure of this formula, one from the Materials Project in space group R3m."]}, "run_times": {"this_property": ["r²SCAN+rVV10 single point, 14 runs: from 5 s (2 atoms, 36 k-points, cell with vacuum) to 50 s (4 atoms, 1,764 k-points) on 4 vCPUs (AMD EPYC), summing to 7.0 min.", "r²SCAN+rVV10 single point, 2 runs (4 atoms, 1,764 k-points): 16 to 17 s each on 16 vCPUs (AMD EPYC).", "r²SCAN+rVV10 relaxation in a fixed cell, 5 runs (2 atoms, 196 k-points, cell with vacuum, 4 steps): 11 to 16 s each on 4 vCPUs (AMD EPYC), summing to 65 s.", "r²SCAN+rVV10 single point with band energies, 6 runs (2 atoms, 36 k-points, cell with vacuum): from 6 s (bands at 25 k-points) to 11 s (bands at 28 k-points) on 4 vCPUs (AMD EPYC), summing to 51 s.", "HSE06 single point with band energies, 2 runs: 16 s (2 atoms, 72 k-points, bands at 3 k-points, cell with vacuum) and 17 s (4 atoms, 196 k-points, bands at 11 k-points) on 16 vCPUs (AMD EPYC).", "r²SCAN+rVV10+SOC single point with band energies (2 atoms, 36 k-points, bands at 10 k-points, cell with vacuum): 14 s on 4 vCPUs (AMD EPYC).", "r²SCAN+rVV10+SOC single point with band energies (2 atoms, 36 k-points, with a search for the band edges over many further k-points, cell with vacuum): 7 s on 16 vCPUs (AMD EPYC).", "Together these used 56 vCPU-minutes."]}}